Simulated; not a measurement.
{"formula": "PbSe", "space_group": "Fm-3m", "property": "relaxed structure and ground state", "method": {"name": "LDA", "program": "dft", "in_general": "The crystal is relaxed with density functional theory in a plane-wave PAW code, using LDA, the local density approximation, with spin. DFT starts from a learned potential's guess (PET-MAD or PET-OMat) where that lies near the starting structure, and from the starting structure too where the guess goes far. A few collinear magnetic orders are tried wherever a moment survives, and the relaxation keeps the starting symmetry unless such an order lowers it. All this is at 0 K, for perfectly ordered crystals, without zero-point energy, spin–orbit coupling, a Hubbard U or long-range dispersion forces.", "caveats": ["Its PAW files were made for PBE, and in tests two programs' LDA formation energies typically differed by 0.01 eV per atom, and by 0.02 in oxides."]}, "structure": {"cell": {"a": 6.038}, "sites": [["Pb", "4a", 0, 0, 0], ["Se", "4b", 0.5, 0.5, 0.5]], "relaxed_in": "LDA", "starting_structure": "a measured one from the Crystallography Open Database", "before_relaxation": {"space_group": "Fm-3m", "cell": {"a": 6.121}, "sites": [["Pb", "4a", 0, 0, 0], ["Se", "4b", 0.5, 0.5, 0.5]]}}, "values": {"volume_Å3_per_atom": 27.52, "density_g_per_cm3": 8.63, "formation_energy_eV_per_atom": -0.522, "band_gap_eV": 0.0, "magnetic_order": "none"}, "measured": ["Measured at 298 K: a = 6.121 Å (Noda et al., Acta Crystallographica C, 1987; COD 9011360). The relaxed volume is 4.0% smaller."], "notes_on_the_results": {"notes": ["Relaxed PbSe: space group Fm-3m, 2 atoms in the primitive cell, 27.52 Å³ per atom, 8.63 g/cm³", "Neighbours: Pb has 6 Se at 3.02 Å [PbSe₆ octahedron]. Se has 6 Pb at 3.02 Å.", "Formation energy: −0.522 eV per atom, from fcc Pb (space group Fm-3m) and trigonal Se (space group P3_121).", "Magnetism: no moments survive from a start with parallel spins.", "Band gap (LDA): none, or under 0.05 eV, as the valence and conduction bands touch or nearly do. The density of states at the Fermi level, averaged over about 0.1 eV, is under 0.02 per eV per atom."]}, "run_times": {"this_calculation": ["LDA single point, 2 runs (2 atoms): 1 s (9×9×9 k-mesh) and 2 s (6×6×6 k-mesh, spin-polarised) on 4 vCPUs (Intel Xeon).", "LDA relaxation (2 atoms, 7×7×7 k-mesh, 5 steps): 3 s on 4 vCPUs (Intel Xeon).", "LDA single point with band energies, 3 runs (2 atoms, 432 k-points): from 1 s (bands at 84 k-points) to 3 s (bands at 414 k-points) on 4 vCPUs (Intel Xeon), summing to 5 s.", "Together these used 44 vCPU-seconds."]}}